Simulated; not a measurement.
{"formula": "Ca2NiPd4As3", "space_group": "P-4m2", "property": "plasma frequency and Fermi velocity", "method": {"name": "r²SCAN", "program": "The DFT code and BoltzTraP2 26.3.1", "known_error": "In our tests on 28 metals, its plasma frequencies missed the measured ones by 13% in the median and were mostly too high, most of all in the magnets Fe and FeSn, at 1.7 and 2.6 times the measured."}, "notes": ["BoltzTraP2 interpolated the bands from 429 irreducible k-points. The sums over the Fermi surface are at 300 K, without spin–orbit coupling. The plasma frequency is Drude's, unscreened. All electrons are taken to have one mean free path λ, which isn't calculated. Correlations that make electrons heavier are left out.", "These are the figures of the magnetic order that is given, and can change much with that order.", "The remaining notes are on the crystal's structure and ground state.", "r²SCAN can give a metal moments that are too large, or that the real one lacks, and can choose the wrong order."], "caution": "The crystal's structure or ground state is in some doubt; see the notes after the results.", "values": {"plasma_frequency_eV": 3.36, "rms_fermi_velocity_1e5_m_per_s": 3.76, "resistivity_times_mean_free_path_1e-16_ohm_m2": 17.5, "lowest_plasma_frequency_eV": 2.23, "highest_plasma_frequency_eV": 3.8, "resistivity_times_mean_free_path_along_best_axis_1e-16_ohm_m2": 14.3, "resistivity_times_mean_free_path_along_worst_axis_1e-16_ohm_m2": 31.7}, "structure": {"cell": {"a": 4.257, "c": 10.127}, "sites": [["Ca", "2g", 0, 0.5, 0.2452], ["Ni", "1a", 0, 0, 0], ["Pd", "1c", 0.5, 0.5, 0.5], ["Pd", "1d", 0, 0, 0.5], ["Pd", "2g", 0, 0.5, 0.8754], ["As", "1b", 0.5, 0.5, 0], ["As", "2g", 0, 0.5, 0.6368]], "relaxed_in": "r²SCAN", "starting_structure": "a calculated one from the Alexandria database"}, "ground_state": {"method": "r²SCAN", "program": "dft", "energy_above_hull_meV_per_atom": 107, "magnetic_order": "antiferromagnetic", "kind_of_order_is_decided_in_this_method": false}, "notes_on_the_results": {"notes": ["The plasma frequency is 3.80 eV in the ab plane and 2.23 along c, with a root mean square of 3.36. On their own k-mesh, these sums have 0.56 states per eV and atom at the Fermi level.", "The resistivity times λ is 14.3 × 10⁻¹⁶ Ω m² in the ab plane and 31.7 along c, with a harmonic mean of 17.5.", "The remaining notes are on the crystal's structure and ground state.", "The magnetic order is undecided, since the lowest states are too close to rank with confidence."]}, "run_times": {"this_property": ["r²SCAN single point with band energies, 8 runs (20 atoms, 256 k-points, spin-polarised): from 1.7 min (bands at 40 k-points) to 7.5 min (bands at 162 k-points) on 16 vCPUs, summing to 35 min.", "BoltzTraP2, band interpolation and Boltzmann transport, 4 runs (20 atoms, 28 bands): from 6 s (40 irreducible k-points) to 10 s (429 irreducible k-points) on 4 vCPUs (AMD EPYC), summing to 29 s.", "Together these used 9.4 vCPU-hours."]}}